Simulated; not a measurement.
{"material": "amorphous Si₆₁B₃₉ oxynitride with 32% N", "nominal_atomic_percent": {"B": 15.26, "N": 19.48, "O": 41.4, "Si": 23.87}, "how_its_cells_were_made": "The learned potential PET-MAD-S 1.6 cooled 6 melts of about 98 atoms (starting temperature 3800 to 4500 K) at 110 to 120 K/ps, with its pressure corrected to DFT's, to 45% of their starting temperature, and then to 300 K in a few ps. VASP, in r²SCAN+rVV10 without spin, then relaxed each glass's atoms and volume at 0 K. Springs kept the hot anions from pairing. So fast a quench leaves more disorder than a real glass has, and the composition may really crystallise or unmix.", "caution": "Some of these results are doubtful; see the notes after them.", "cell": "Number 6 of 6. One cell's values scatter about the glass's.", "atoms_in_the_cell": {"B": 15, "N": 19, "O": 42, "Si": 24}, "structure": {"method": "A learned potential's quench, last relaxed in r²SCAN+rVV10 by our DFT code.", "cubic_cell_side_angstrom": 10.946, "positions_angstrom": {"B": [[7.35, 8.11, 7.9], [7.52, 2.09, 6.52], [5.52, 9.94, 10.82], [10.85, 7.55, 8.63], [3.37, 3.01, 8.35], [8.81, 3.27, 4.49], [6.24, 6.53, 4.04], [3.87, 10.92, 6.48], [7.4, 0.05, 5.26], [5.18, 0.24, 4.38], [0.95, 3.44, 4.09], [3.66, 6.48, 8.12], [2.41, 7.67, 1.52], [10.23, 9.86, 8.48], [5.83, 2.65, 8.42]], "N": [[5.25, 9.08, 9.71], [8.56, 2.88, 3.08], [1.99, 8.55, 2.58], [7.07, 2.9, 7.64], [6.18, 9.07, 0.9], [3.81, 7.54, 1.22], [6.22, 2.74, 9.82], [5.86, 6.4, 10.8], [10.13, 10.86, 9.32], [7.98, 7.06, 7.11], [10.37, 8.68, 7.76], [3.33, 5.64, 7.03], [7.97, 4.98, 9.7], [7.18, 1.85, 1.31], [3.27, 6.39, 9.6], [10.11, 6.36, 8.28], [1.83, 2.81, 0.85], [7.65, 7.78, 9.33], [4.52, 7.61, 7.55]], "O": [[4.49, 9.37, 3.12], [4.61, 2.42, 1.07], [5.79, 7.17, 2.92], [3.09, 3.28, 9.65], [3.37, 7.72, 4.97], [5.52, 6.3, 5.16], [0.99, 4.89, 10.1], [1.42, 2.63, 5.07], [1.13, 0.35, 2.15], [10.17, 1.66, 0.88], [7.16, 0.76, 6.42], [6.84, 4.42, 1.36], [1.56, 6.85, 0.81], [4.59, 2.53, 7.93], [8.45, 8.45, 3.0], [6.54, 0.15, 4.2], [6.62, 9.17, 7.45], [10.39, 6.8, 5.5], [4.7, 10.5, 5.46], [8.53, 10.24, 5.05], [0.33, 2.78, 3.04], [3.74, 4.87, 0.84], [9.47, 4.39, 4.88], [0.91, 4.81, 4.2], [8.21, 6.55, 1.12], [5.91, 3.36, 3.54], [9.98, 6.25, 3.0], [5.35, 0.33, 10.8], [2.32, 3.03, 7.49], [4.46, 1.15, 3.67], [2.21, 10.14, 4.36], [8.33, 2.49, 5.49], [10.67, 9.63, 3.73], [7.55, 6.11, 3.84], [8.93, 2.36, 9.66], [2.88, 0.86, 6.31], [0.55, 2.27, 9.58], [4.02, 3.07, 5.39], [3.28, 3.41, 2.98], [4.12, 10.39, 7.7], [8.92, 0.07, 2.51], [0.9, 7.63, 9.48]], "Si": [[8.5, 6.85, 2.71], [3.38, 3.41, 1.36], [10.18, 1.43, 9.96], [4.45, 2.75, 3.89], [5.12, 8.33, 2.02], [7.72, 3.32, 9.21], [1.67, 6.38, 10.19], [5.06, 9.1, 8.04], [7.03, 3.21, 2.39], [2.67, 2.43, 6.05], [9.65, 7.28, 6.85], [4.18, 6.74, 6.07], [4.19, 6.26, 0.1], [6.36, 8.0, 10.44], [9.09, 9.8, 3.58], [8.44, 6.34, 8.73], [0.75, 1.88, 1.78], [1.16, 9.95, 3.11], [10.45, 5.59, 4.39], [1.55, 3.38, 10.2], [3.12, 8.86, 3.89], [7.24, 5.53, 0.28], [5.85, 1.8, 0.23], [8.7, 1.54, 1.98]]}}, "density": {"method": "The volume that VASP's r²SCAN+rVV10 gave after the learned potential's quench.", "known_error": "It was 4% from the measured density (root mean square) in 45 oxide glasses and dense films.", "g_per_cm3": 2.25}, "thermal_conductivity": {"method": "Calculated by the harmonic theory of Allen and Feldman, in r²SCAN+rVV10 without spin, by our plane-wave PAW DFT code. That relaxed the cell's atoms again at its volume, to 0.003 eV/Å, and found its force constants by perturbation theory, at 500 eV and Γ. They were interpolated to 4×4×4 wavevectors, with the long-ranged forces of the Born charges. A mode's diffusivity sums its couplings to the others by the heat flux, and we gave that sum's delta function a Gaussian's standard deviation of 1.8 meV, which is four spacings of the lower half of the modes. The modes have Bose–Einstein statistics, and the structure is frozen at every temperature. Anharmonicity, the long free paths of sound waves, any electrons' heat and a film's interfaces are left out.", "known_error": "It usually reads low, and it failed its check on films. For about 55 bulk oxide glasses at room temperature, it gave a median 0.8 of the measured value, and 0.65 to 1.1 for eight in ten. About a quarter of those were measured as diffusivities, which we multiplied by our own heat capacities. For 19 oxide and nitride films the median was 0.8 too, but that range was 0.5 to 1.6, and it predicted the changes between one laboratory's films no better than assuming none. In–Zn and In–Ga–Zn oxides read 0.45 to 0.75, and no oxide of Hf or Zr could be checked. Other temperatures are nearly unchecked, and the cold values can be much lower still, as Si₃N₄'s was at 100 K.", "at_300_k_w_per_m_k": 0.862, "along_x_y_and_z_at_300_k_w_per_m_k": [0.768, 0.92, 0.899], "by_temperature_w_per_m_k": {"100 K": 0.394, "150 K": 0.566, "200 K": 0.693, "250 K": 0.789, "300 K": 0.862, "400 K": 0.966, "500 K": 1.03, "600 K": 1.08}}, "dielectric_response": {"method": "Perturbation theory in r²SCAN+rVV10 by our DFT code, on a shifted 2×2×2 mesh, with the ions' part from the harmonic modes at Γ. One soft mode can dominate that part in a cell.", "known_error": "These weren't themselves checked against measurements. In 356 oxide cells both constants were a median 2% above those of a method in VASP, whose static constant erred by about 25% against measured oxides. That one was 1.6 to 1.8 times too high for five of nine films with much La or Zr, and only 0.4 to 0.6 of the four highest measured constants, those of Nb₂O₅, SrTa₂O₆, LaLuO₃ and a bismuth borate.", "electronic_dielectric_constant": 2.57, "static_dielectric_constant": 4.61, "mean_born_charges_e": {"B": 2.13, "N": -1.94, "O": -1.73, "Si": 3.23}}, "notes_on_the_results": {"caution": ["In this cell, as last relaxed in r²SCAN+rVV10 by our DFT code, boron has only two neighbours within 2 Å at 1 of 15 sites. The learned potential's fast quench often leaves such atoms, which a real glass needn't have. In r²SCAN+rVV10, cells with them typically have a harmonic mode at 1,800 to 2,100 cm⁻¹, which cells without them lack."]}, "run_times": ["r²SCAN+rVV10 relaxation, perturbation theory with a field and Allen–Feldman sums in our DFT code (100 atoms): 393 s on 16 vCPUs (AMD EPYC)."]}